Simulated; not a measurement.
{"formula": "LiAg2PdBr6", "space_group": "P1", "property": "orbital make-up of the electronic states", "method": {"name": "r²SCAN+rVV10, with Löwdin's projections of the states", "program": "our DFT code", "known_error": "In our tests on 61 crystals, our DFT code and VASP agreed within 0.05 eV on a centre and 1 point on a share nine times in ten, but another choice of orbitals often changes a share by 10 to 60% of itself, and typically moves a centre by 0.1 eV, or by 0.3 for an early metal's d and 0.7 for a metal's p."}, "notes": ["Our DFT code projects the states on free atoms' orbitals, made orthogonal by Löwdin's method, and our own script averages over energy, so counts and shares are approximate.", "A shell's centre is the mean energy of the middle 80% of its filled states, over all its element's atoms, and its marks are the means around their 10% and 90% points. Its count includes its share of the bonds, so a formally empty shell has one too.", "Energies are from the valence-band top, and states are counted down to −12 eV, or −17 for Br 4p. A shell may have gaps between its marks, so its centre is a mean and needn't be a level. Weight in a distant band can pull a mark far out, and the centre too.", "The shares of the highest filled and the lowest empty state are means over any states that are degenerate with them. Those within 0.3 eV can differ, since a flatter band nearby can outweigh that state.", "The rest of the states lies in shells that aren't named, such as most elements' outer s, or in no orbital, as between the atoms. Most metals' empty p shells aren't projected on, so their neighbours' counts and shares take in part of that weight.", "These states are calculated without spin–orbit coupling, which would split Br 4p.", "The remaining notes are on the crystal's structure and ground state.", "Without a U, the gap in r²SCAN+rVV10 of a compound with moments on an open d shell can be several times too narrow.", "r²SCAN+rVV10 can choose the wrong magnetic order, or give one to a crystal that really has none."], "values": {"filled_shells": {"Ag 4d": {"electrons_per_atom": 9.9, "centre_eV": -2.41, "lower_mark_eV": -3.8, "upper_mark_eV": -0.8}, "Pd 4d": {"electrons_per_atom": 8.7, "centre_eV": -3.19, "lower_mark_eV": -4.9, "upper_mark_eV": -1.2}, "Br 4p": {"electrons_per_atom": 5.4, "centre_eV": -2.62, "lower_mark_eV": -4.6, "upper_mark_eV": -0.6}}, "shares_within_0.3_eV_of_the_valence_band_top_percent": {"Br 4p": 62, "Ag 4d": 28, "Pd 4d": 8, "the rest": 2}, "shares_within_0.3_eV_of_the_conduction_band_bottom_percent": {"Br 4p": 55, "Pd 4d": 37, "Ag 4d": 3, "the rest": 4}, "shares_of_the_highest_filled_state_percent": {"Br 4p": 65, "Ag 4d": 24, "Pd 4d": 10, "the rest": 1}, "shares_of_the_lowest_empty_state_percent": {"Br 4p": 52, "Pd 4d": 38, "Ag 4d": 3, "the rest": 7}}, "structure": {"cell": {"a": 6.587, "b": 6.846, "c": 6.961, "alpha": 62.75, "beta": 68.12, "gamma": 76.58}, "sites": [["Li", "1a", 0, 0, 0], ["Ag", "1a", 0.3959, 1.0015, 0.2448], ["Ag", "1a", 0.7116, 0.6709, 0.8035], ["Pd", "1a", 0.6803, 0.3382, 0.4609], ["Br", "1a", 0.422, 0.0248, 0.8456], ["Br", "1a", 0.4302, 0.6246, 0.5799], ["Br", "1a", 0.4462, 0.3728, 0.2372], ["Br", "1a", 0.9136, 0.3323, 0.6761], ["Br", "1a", 0.9217, 0.0211, 0.3804], ["Br", "1a", 0.945, 0.6238, 0.0755]], "relaxed_in": "r²SCAN+rVV10", "starting_structure": "a calculated one from the Alexandria database"}, "ground_state": {"method": "r²SCAN+rVV10", "program": "our DFT code", "energy_above_hull_meV_per_atom": 52, "magnetic_order": "antiferromagnetic"}, "run_times": {"this_property": ["Our DFT code, r²SCAN+rVV10 single point with density of states (20 atoms, 75 k-points, 405-point k-mesh for the density of states, spin-polarised): 6.3 min on 16 vCPUs (Intel Xeon)."]}}